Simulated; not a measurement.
{"formula": "BiCdSe2Cl", "space_group": "C2/m", "property": "spin–orbit splittings at the band edges", "method": {"name": "r²SCAN with spin–orbit coupling", "program": "dft", "known_error": "In our tests on 11 semiconductors with no atom heavier than tellurium, r²SCAN's split-off energies were typically 5% under the measured ones (in Carrier and Wei, arXiv:cond-mat/0403409), while its gaps are usually too narrow, and its spin splittings have had only one test against measurement (Sakano et al., arXiv:1205.3005)."}, "notes": ["The bands, and so the gap, were made self-consistent with spin–orbit coupling, with no atom moved.", "The crystal has an inversion, which with time reversal keeps every level twofold, so no band's spins are split.", "Coordinates of k are in the reciprocal axes of the conventional cell.", "The remaining notes are on the crystal's structure and ground state.", "Without spin–orbit coupling, the gap in r²SCAN+rVV10 of a compound of Pb, Bi or Po can be far wider than the real one, as it is in PbTe and Bi₂Te₃.", "With spin–orbit coupling a gap in r²SCAN+rVV10 is usually too narrow, so it needn't be nearer the real one than the gap without."], "caution": "The crystal's structure or ground state is in some doubt; see the notes after the results.", "structure": {"cell": {"a": 13.214, "b": 4.077, "c": 9.764, "beta": 92.37}, "sites": [["Bi", "4i", 0.2712, 0, 0.2953], ["Cd", "2a", 0, 0, 0], ["Cd", "2c", 0, 0, 0.5], ["Se", "4i", 0.087, 0, 0.7553], ["Se", "4i", 0.3587, 0, 0.555], ["Cl", "4i", 0.3723, 0, 0.9221]], "relaxed_in": "r²SCAN+rVV10", "starting_structure": "a calculated one from the Alexandria database"}, "values": {"r²SCAN_gap_without_the_coupling_eV": 1.65, "r²SCAN_gap_with_the_coupling_eV": 1.29, "valence_top_at": "zone-boundary point k = (1, 0, 0)", "conduction_bottom_at": "zone-boundary point k = (1, 0, 0)", "valence_spin_splitting_meV": 0, "valence_spin_splitting_coefficient_α_eV_Å": 0, "conduction_spin_splitting_meV": 0, "conduction_spin_splitting_coefficient_α_eV_Å": 0}, "ground_state": {"method": "r²SCAN+rVV10", "program": "dft", "energy_above_hull_meV_per_atom": 15, "magnetic_order": "none"}, "notes_on_the_results": {"notes": ["Without the coupling, neither edge is a threefold level that lies clear of the other bands, so no split-off energy is given.", "The remaining notes are on the crystal's structure and ground state.", "The crystal lies 15 meV per atom above another structure of this formula, one from our own calculations in space group Pnma."]}, "run_times": {"this_property": ["r²SCAN single point, 2 runs (10 atoms): 12 s (40 k-points) and 22 s (144 k-points) on 4 vCPUs (Intel Xeon).", "r²SCAN single point with band energies (10 atoms, 40 k-points, bands at 98 k-points): 8 s on 16 vCPUs (Intel Xeon).", "r²SCAN single point with band energies, 2 runs (10 atoms, 40 k-points): 17 s (bands at 25 k-points) and 23 s (bands at 47 k-points) on 4 vCPUs (Intel Xeon).", "r²SCAN+SOC single point with band energies (10 atoms, 40 k-points, with a search for the band edges over many further k-points): 22 s on 16 vCPUs (Intel Xeon).", "Together these used 13 vCPU-minutes."]}}